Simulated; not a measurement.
{"material": "amorphous SiO₂/largely crystalline HfO₂ with an oxide layer of Gd, at 3.6×10¹⁴ cations/cm²", "family": "thinner and thicker dipole layers between amorphous silica and largely crystalline hafnia", "design": {"dopant": "Gd", "codopant": null, "share": 50, "cations": 4}, "added_cations_1e14_per_cm2": {"Gd": 3.63}, "method": "Learned potentials made this structure. NEP89 quenched the two films, and PET-MAD relaxed them, and then, with every mass set to 25 u, melted the middle of the stack at 5000 K, held it at 3200 K for 4.5 ps, cooled it to 1400 K in 9 ps and then to 100 K, and relaxed it. r²SCAN in VASP at 420 eV (PAW, Γ point, dipole correction) then relaxed it for up to 12 steps, towards 0.12 eV/Å. Atoms tagged 0 stayed where the potentials put them, and those tagged 2 moved as one body. A threshold shift is the vacuum step of a blank, which is the same stack with a layer of HfO₂, less this stack's. The learned potential is poor for open 4f shells, so it melted Y in place of Gd, and only the DFT relaxation tells the two apart. There Gd is trivalent, with its 4f electrons held in the core, so their levels are left out of the gap. Our DFT code has no PAW file of Eu, Gd or Yb with 4f in the core, so VASP calculated these cells. The undoped ones are our DFT code's. The blank's layer has as many cations as this one. What HSE06 adds to the blank is taken from a blank with eight. No cell was tested for whether bonds still join the silica to the hafnia.", "check_against_measurements": "At this dose the method failed its check. With La, Al and Y, mean shifts from the blank were 0.165 V off, where predicting no shift gives 0.166, though the three came out in the measured order. From the stack with no layer, which wasn't the check's zero, they were 0.05 V off. The measured values were interpolated or scaled from other doses, and the other elements and quantities are unchecked at this one. Measured with Gd alone, in other stacks: about −0.35 V from a cap of unknown dose, though +0.11 V without the gate's silicon overlayer (Caraveo-Frescas et al., Applied Physics Letters, 2012).", "limits": "There is no silicon channel, gate metal or fixed charge, and the layer was put at the interface by hand. The potentials have no explicit long-range electrostatics. PET-MAD's energies favour large dipoles more than r²SCAN's do, so it probably exaggerates differences between layers. The slab's free faces can set its gap. The melt's height is fixed by an assumed volume for each oxide, which the added thickness mostly repeats.", "note": "This is one small glass. Its step scatters from glass to glass by 0.6 to 1.2 V, depending on the layer, so only the mean of many is a prediction. A state's shares are of its weight inside VASP's PAW spheres, and another division would give other shares.", "zero_of_the_shifts": "The blank only adds HfO₂ to HfO₂, which should shift nothing, yet its vacuum step lies 0.21 ± 0.05 V from that of the stack with no layer, for an unknown cause. So the zero of these shifts is unsure by about that much, and those from the blank were mostly more negative than the measured ones.", "threshold_shift_of_all_cells_V": {"mean": -0.266, "standard_error": 0.08, "cells": 127, "mean_from_the_stack_with_no_layer": -0.051}, "r2SCAN": {"vacuum_step_hafnia_less_silica_eV": -0.541, "slab_gap_eV": 4.365, "highest_filled_state_shares": {"Si": 0.0, "O": 0.95, "Hf": 0.05, "Gd": 0.0}, "lowest_empty_state_shares": {"Si": 0.07, "O": 0.25, "Hf": 0.08, "Gd": 0.6}, "threshold_shift_V": -1.279, "largest_force_left_eV_per_angstrom": 0.053, "dopants": {"Gd": {"effective_coordination_number": 5.15, "oxygen_bond_angstrom": 2.295, "share_of_its_oxygens_on_Si": 0.8, "share_of_its_oxygens_on_Hf": 0.33}}, "Si_O_Si_bridges": 42, "oxygens_on_one_Si": 12, "O_O_bonds": 0}, "structure_from_the_learned_potentials": {"cell_angstrom": [10.5, 10.5, 28.0], "elements": "Si Si Si O O O O O Si O O O O O O O O O Si O Si O O O Si O O O O O Si O Si O O Si Si O Si Si Si O O O Si O O O Si O O Si O Si Si O O O O O O O O Si O O O Si Si O Si Si Hf O O Hf Hf O Hf O O O O O O Hf O Hf O Hf Hf O O Hf Hf O O O O Hf O O Hf O O O O Hf Hf Hf O Hf O O O O O Hf O O O O O Hf O Hf Hf O Hf O O O Hf O Hf O O O O O Hf O O O O Gd O O O Gd Gd O O Gd", "tags": "1010001100100101101101001010101101011000111101100110110100011001010110001221222122211212222212121222111211211122111121211121212211112222212111211111111111", "positions_angstrom": [[6.31, 9.196, 10.58], [5.356, 6.507, 5.977], [5.676, 1.355, 9.216], [4.18, 5.397, 5.816], [1.628, 4.806, 5.744], [1.114, 8.47, 7.911], [5.22, 1.758, 10.74], [4.487, 3.884, 12.864], [8.049, 5.33, 6.189], [6.78, 2.412, 8.642], [10.021, 1.783, 12.62], [6.089, 2.103, 6.125], [2.906, 4.525, 8.04], [2.243, 2.237, 12.875], [0.042, 10.028, 6.112], [8.241, 3.233, 11.406], [6.492, 5.65, 11.98], [6.75, 5.894, 5.384], [3.068, 5.537, 9.333], [5.413, 9.815, 11.887], [1.043, 8.726, 6.319], [5.434, 8.008, 9.926], [2.514, 9.02, 5.76], [9.442, 9.755, 8.445], [0.107, 1.787, 9.605], [4.476, 9.098, 7.663], [2.425, 8.165, 12.253], [7.927, 3.803, 6.697], [1.13, 10.304, 12.762], [8.487, 1.21, 6.894], [9.41, 4.164, 10.797], [1.301, 1.412, 10.631], [0.017, 8.71, 9.069], [9.995, 5.092, 11.956], [3.513, 2.834, 6.103], [1.065, 1.33, 12.246], [8.667, 1.704, 11.689], [0.571, 7.324, 5.658], [4.574, 1.642, 6.476], [4.758, 7.742, 8.497], [3.68, 2.605, 13.556], [9.23, 1.123, 10.263], [6.377, 10.401, 9.479], [4.742, 1.344, 13.331], [0.358, 5.767, 6.097], [10.398, 3.384, 9.786], [0.757, 9.251, 10.38], [5.62, 6.753, 7.56], [9.351, 6.058, 8.623], [1.781, 5.557, 10.252], [8.633, 5.216, 9.81], [4.083, 9.208, 6.082], [4.333, 5.125, 10.368], [1.428, 6.477, 15.33], [9.804, 0.37, 7.316], [9.691, 7.379, 9.496], [4.896, 7.964, 5.358], [0.142, 5.61, 7.718], [4.504, 1.344, 8.081], [7.313, 1.04, 12.297], [4.071, 6.292, 12.821], [0.369, 1.413, 8.021], [4.37, 0.25, 5.658], [4.945, 5.249, 11.894], [9.456, 5.36, 5.362], [10.415, 7.768, 12.358], [3.315, 7.041, 8.663], [1.017, 8.893, 11.957], [5.688, 0.944, 12.081], [8.207, 6.273, 7.509], [3.06, 4.377, 6.417], [7.349, 2.369, 7.106], [6.345, 7.67, 17.005], [9.919, 5.261, 22.586], [6.423, 8.068, 22.641], [8.073, 10.208, 18.451], [1.173, 9.219, 22.21], [9.921, 0.011, 22.587], [8.17, 3.968, 22.215], [1.112, 1.017, 16.959], [1.171, 7.749, 20.82], [1.17, 5.224, 20.628], [2.92, 5.261, 22.582], [3.066, 3.823, 18.415], [8.146, 1.154, 17.025], [2.921, 1.385, 21.112], [1.037, 3.506, 16.96], [8.173, 9.218, 22.215], [6.418, 2.818, 22.642], [6.42, 1.382, 21.117], [1.17, 3.969, 22.21], [8.169, 2.497, 20.828], [6.479, 3.801, 18.9], [2.922, 6.635, 21.112], [8.185, 5.042, 18.48], [4.679, 10.474, 20.629], [4.548, 8.986, 16.853], [2.922, 8.071, 22.637], [4.676, 5.225, 20.63], [4.671, 3.968, 22.212], [1.692, 6.04, 16.885], [5.306, 4.016, 16.659], [1.116, 10.178, 18.519], [8.172, 7.748, 20.826], [1.141, 8.622, 17.158], [6.4, 6.388, 18.899], [8.17, 5.222, 20.632], [2.973, 7.755, 17.446], [9.702, 7.7, 17.131], [4.794, 4.993, 18.52], [4.674, 7.749, 20.824], [9.919, 1.382, 21.114], [2.756, 7.508, 15.203], [9.932, 3.846, 18.871], [2.904, 6.357, 19.032], [2.862, 1.163, 18.892], [8.17, 10.472, 20.632], [6.498, 2.477, 17.384], [6.42, 5.259, 22.589], [9.933, 1.125, 18.997], [1.885, 5.314, 14.32], [6.351, 9.104, 18.582], [1.169, 10.474, 20.628], [9.881, 2.398, 17.449], [9.924, 8.07, 22.638], [4.657, 10.339, 18.46], [4.675, 9.219, 22.213], [1.169, 2.498, 20.821], [1.225, 4.904, 18.512], [4.7, 1.361, 17.049], [6.413, 1.125, 18.98], [10.005, 6.363, 18.751], [6.422, 6.632, 21.116], [4.672, 2.499, 20.822], [9.92, 6.634, 21.114], [6.422, 0.009, 22.591], [2.922, 0.011, 22.58], [8.245, 3.614, 16.985], [2.919, 2.821, 22.636], [9.782, 9.134, 18.678], [2.769, 2.288, 17.092], [2.95, 9.177, 18.867], [9.921, 2.82, 22.639], [10.439, 7.055, 15.293], [3.409, 2.931, 15.101], [8.414, 6.785, 11.773], [5.694, 7.27, 14.965], [8.045, 6.384, 16.97], [8.079, 8.878, 16.759], [4.352, 5.326, 15.105], [1.523, 6.06, 12.276], [4.552, 6.386, 17.07], [7.666, 8.654, 11.16], [4.224, 8.282, 13.704]]}, "structure_after_r2SCAN": {"cell_angstrom": [10.5, 10.5, 28.0], "elements": "Si Si Si O O O O O Si O O O O O O O O O Si O Si O O O Si O O O O O Si O Si O O Si Si O Si Si Si O O O Si O O O Si O O Si O Si Si O O O O O O O O Si O O O Si Si O Si Si Hf O O Hf Hf O Hf O O O O O O Hf O Hf O Hf Hf O O Hf Hf O O O O Hf O O Hf O O O O Hf Hf Hf O Hf O O O O O Hf O O O O O Hf O Hf Hf O Hf O O O Hf O Hf O O O O O Hf O O O O Gd O O O Gd Gd O O Gd", "tags": "1010001100100101101101001010101101011000111101100110110100011001010110001221222122211212222212121222111211211122111121211121212211112222212111211111111111", "positions_angstrom": [[6.355, 9.203, 10.546], [5.356, 6.507, 5.977], [5.687, 1.351, 9.202], [4.18, 5.397, 5.816], [1.628, 4.806, 5.744], [1.114, 8.47, 7.911], [5.251, 1.778, 10.717], [4.52, 3.956, 12.738], [8.049, 5.33, 6.189], [6.78, 2.412, 8.642], [10.07, 1.838, 12.615], [6.089, 2.103, 6.125], [2.906, 4.525, 8.04], [2.286, 2.34, 12.8], [0.042, 10.028, 6.112], [8.257, 3.277, 11.433], [6.537, 5.676, 11.977], [6.75, 5.894, 5.384], [3.098, 5.529, 9.31], [5.472, 9.865, 11.844], [1.043, 8.726, 6.319], [5.444, 8.032, 9.916], [2.514, 9.02, 5.76], [9.442, 9.755, 8.445], [0.109, 1.829, 9.594], [4.476, 9.098, 7.663], [2.512, 8.277, 12.087], [7.927, 3.803, 6.697], [1.223, 10.391, 12.731], [8.487, 1.21, 6.894], [9.384, 4.238, 10.789], [1.33, 1.478, 10.594], [0.017, 8.71, 9.069], [9.985, 5.186, 11.933], [3.513, 2.834, 6.103], [1.111, 1.41, 12.209], [8.703, 1.754, 11.699], [0.571, 7.324, 5.658], [4.574, 1.642, 6.476], [4.758, 7.742, 8.497], [3.728, 2.702, 13.452], [9.246, 1.152, 10.274], [6.409, 10.406, 9.446], [4.77, 1.416, 13.281], [0.358, 5.767, 6.097], [10.37, 3.419, 9.793], [0.759, 9.342, 10.338], [5.62, 6.753, 7.56], [9.351, 6.058, 8.623], [1.816, 5.481, 10.228], [8.597, 5.222, 9.774], [4.083, 9.208, 6.082], [4.411, 5.162, 10.28], [1.46, 6.61, 15.177], [9.804, 0.37, 7.316], [9.741, 7.366, 9.49], [4.896, 7.964, 5.358], [0.142, 5.61, 7.718], [4.504, 1.344, 8.081], [7.355, 1.08, 12.317], [4.121, 6.396, 12.691], [0.369, 1.413, 8.021], [4.37, 0.25, 5.658], [4.991, 5.318, 11.806], [9.456, 5.36, 5.362], [10.492, 7.894, 12.341], [3.315, 7.041, 8.663], [1.088, 8.999, 11.896], [5.74, 0.991, 12.058], [8.207, 6.273, 7.509], [3.06, 4.377, 6.417], [7.349, 2.369, 7.106], [6.436, 7.855, 16.787], [9.998, 5.468, 22.329], [6.501, 8.275, 22.384], [8.146, 10.416, 18.206], [1.252, 9.426, 21.953], [10.0, 0.218, 22.33], [8.249, 4.175, 21.958], [1.202, 1.207, 16.735], [1.25, 7.956, 20.563], [1.248, 5.432, 20.371], [2.999, 5.468, 22.324], [3.154, 4.045, 18.183], [8.222, 1.355, 16.794], [3.0, 1.592, 20.854], [1.121, 3.691, 16.77], [8.252, 9.425, 21.957], [6.497, 3.025, 22.385], [6.499, 1.589, 20.86], [1.249, 4.176, 21.952], [8.247, 2.704, 20.571], [6.558, 4.005, 18.678], [3.001, 6.842, 20.854], [8.261, 5.234, 18.247], [4.758, 10.681, 20.372], [4.607, 9.165, 16.595], [3.001, 8.278, 22.38], [4.755, 5.432, 20.373], [4.75, 4.176, 21.955], [1.728, 6.248, 16.733], [5.396, 4.199, 16.459], [1.185, 10.378, 18.279], [8.25, 7.955, 20.568], [1.207, 8.819, 16.93], [6.474, 6.592, 18.647], [8.249, 5.429, 20.374], [3.04, 7.948, 17.23], [9.775, 7.902, 16.94], [4.879, 5.197, 18.298], [4.752, 7.956, 20.566], [9.998, 1.59, 20.857], [2.784, 7.638, 15.01], [9.994, 4.05, 18.625], [2.995, 6.568, 18.801], [2.937, 1.363, 18.672], [8.249, 10.68, 20.375], [6.579, 2.675, 17.175], [6.499, 5.466, 22.332], [10.008, 1.329, 18.745], [1.944, 5.396, 14.238], [6.418, 9.309, 18.319], [1.248, 10.681, 20.37], [9.95, 2.606, 17.213], [10.003, 8.278, 22.38], [4.735, 10.527, 18.216], [4.754, 9.426, 21.955], [1.248, 2.705, 20.563], [1.299, 5.079, 18.309], [4.778, 1.552, 16.846], [6.498, 1.316, 18.74], [10.067, 6.567, 18.534], [6.501, 6.84, 20.858], [4.75, 2.706, 20.565], [9.999, 6.841, 20.856], [6.5, 0.216, 22.333], [3.001, 0.218, 22.323], [8.311, 3.814, 16.764], [2.998, 3.028, 22.378], [9.852, 9.342, 18.438], [2.838, 2.477, 16.922], [3.025, 9.391, 18.61], [10.0, 3.028, 22.382], [10.468, 7.178, 15.1], [3.468, 3.088, 14.976], [8.417, 6.875, 12.107], [5.844, 7.442, 14.755], [8.129, 6.586, 16.751], [8.158, 9.069, 16.534], [4.37, 5.454, 14.928], [1.57, 6.164, 12.194], [4.618, 6.586, 16.848], [7.697, 8.638, 11.14], [4.295, 8.47, 13.593]]}, "run_times": ["melt and quench of 2 cells with the learned potential PET-MAD, 64 runs (154 atoms): 1,945 to 4,539 s each on 4 vCPUs (AMD EPYC, Intel Xeon).", "r²SCAN relaxation in VASP, 128 runs (154 atoms): 628 to 22,147 s each on 16 vCPUs (AMD EPYC, Intel Xeon).", "HSE06 single point in VASP, 4 runs (154 atoms): 990 to 1,889 s each on 16 vCPUs (AMD EPYC)."]}